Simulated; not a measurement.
{"formula": "TlCa2TaO6", "space_group": "R3", "property": "band gap", "method": {"name": "HSE06, without phonons or spin–orbit coupling, but for the values that name the coupling", "program": "dft", "known_error": "In our tests on 25 oxides of early transition metals to which it gave 2 to 4 eV, HSE06 missed the measured gap, mostly an edge of absorption, by 0.4 eV on average, and was usually too wide."}, "notes": ["HSE06's band edges were sought on its k-mesh, at points where the ground state's bands lie at or near their edges, and where its own levels pointed to a narrower gap. So a place that symmetry doesn't fix is usually taken from those bands, and is only rough.", "The change that spin–orbit coupling makes to the gap is from HSE06 made self-consistent with it.", "Coordinates of k are in the reciprocal axes of the conventional cell."], "values": {"band_gap_eV": 3.97, "gap_type": "indirect", "valence_top_at": "near k = (0, 0, 0.92)", "conduction_bottom_at": "zone-boundary point k = (0, 0.5, 1)", "least_direct_gap_eV": 4.18, "least_direct_gap_at": "zone-boundary point k = (0, 0.5, 1)", "band_gap_with_spin_orbit_eV": 3.93, "least_direct_gap_with_spin_orbit_eV": 4.18}, "structure": {"cell": {"a": 5.674, "c": 14.448}, "sites": [["Tl", "3a", 0, 0, 0], ["Ca", "3a", 0, 0, 0.2258], ["Ca", "3a", 0, 0, 0.7285], ["Ta", "3a", 0, 0, 0.5078], ["O", "9b", 0.0307, 0.7422, 0.6013], ["O", "9b", 0.0676, 0.3425, 0.1098]], "relaxed_in": "r²SCAN", "starting_structure": "a calculated one from the Alexandria database"}, "ground_state": {"method": "r²SCAN", "program": "dft", "energy_above_hull_meV_per_atom": 32, "band_gap_eV": 2.99, "band_gap_with_spin_orbit_eV": 2.97, "magnetic_order": "none"}, "run_times": {"this_property": ["HSE06 single point with band energies, 2 runs (10 atoms): 16 s (3×3×3 k-mesh, bands at 2 k-points) and 21 s (4×4×4 k-mesh, bands at 1 k-point) on 16 vCPUs (Intel Xeon).", "HSE06+SOC single point with band energies (10 atoms, 3×3×3 k-mesh, bands at 2 k-points): 2.4 min on 16 vCPUs (Intel Xeon).", "Together these used 49 vCPU-minutes."]}}